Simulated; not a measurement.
{"formula": "C6H5ClN2O", "space_group": "P2_1/c", "property": "spin–orbit splittings at the band edges", "method": {"name": "r²SCAN with spin–orbit coupling", "program": "dft", "known_error": "In our tests on 11 semiconductors with no atom heavier than tellurium, r²SCAN's split-off energies were typically 5% under the measured ones (in Carrier and Wei, arXiv:cond-mat/0403409), while its gaps are usually too narrow, and its spin splittings have had only one test against measurement (Sakano et al., arXiv:1205.3005)."}, "notes": ["The bands, and so the gap, were made self-consistent with spin–orbit coupling, with no atom moved.", "The crystal has an inversion, which with time reversal keeps every level twofold, so no band's spins are split.", "Coordinates of k are in the reciprocal axes of the conventional cell.", "The remaining notes are on the crystal's structure and ground state.", "In a crystal of molecules, the gap in r²SCAN+rVV10 was typically 35 to 45% narrower than by G₀W₀ in our tests."], "structure": {"cell": {"a": 6.954, "b": 13.51, "c": 9.59, "beta": 135.68}, "sites": [["C", "4e", 0.0165, 0.1239, 0.1947], ["C", "4e", 0.0403, 0.5237, 0.3221], ["C", "4e", 0.149, 0.5431, 0.7232], ["C", "4e", 0.2572, 0.1546, 0.2535], ["C", "4e", 0.3218, 0.2371, 0.7778], ["C", "4e", 0.4336, 0.0803, 0.2976], ["H", "4e", 0.1129, 0.6223, 0.7117], ["H", "4e", 0.1262, 0.6786, 0.3392], ["H", "4e", 0.2255, 0.497, 0.3683], ["H", "4e", 0.3473, 0.2445, 0.5773], ["H", "4e", 0.4164, 0.128, 0.6858], ["O", "4e", 0.3344, 0.1875, 0.893], ["N", "4e", 0.3569, 0.2003, 0.6685], ["N", "4e", 0.3838, 0.5152, 0.7838], ["Cl", "4e", 0.2509, 0.611, 0.1122]], "relaxed_in": "r²SCAN+rVV10", "starting_structure": "a measured one from the Crystallography Open Database"}, "values": {"r²SCAN_gap_without_the_coupling_eV": 3.9, "r²SCAN_gap_with_the_coupling_eV": 3.9, "valence_top_at": "Γ", "conduction_bottom_at": "near k = (0.21, 0, −0.38)", "valence_spin_splitting_meV": 0, "valence_spin_splitting_coefficient_α_eV_Å": 0, "conduction_spin_splitting_meV": 0, "conduction_spin_splitting_coefficient_α_eV_Å": 0}, "ground_state": {"method": "r²SCAN+rVV10", "program": "dft", "energy_above_hull_meV_per_atom": 268, "magnetic_order": "none"}, "notes_on_the_results": {"notes": ["Without the coupling, neither edge is a threefold level that lies clear of the other bands, so no split-off energy is given.", "The remaining notes are on the crystal's structure and ground state.", "Its volume ends 7% smaller than in the measured structure from which it began. The calculation leaves out thermal and zero-point expansion."]}, "run_times": {"this_property": ["r²SCAN single point (60 atoms, 16 k-points): 8 s on 16 vCPUs (AMD EPYC).", "r²SCAN single point (60 atoms, 64 k-points): 33 s on 4 vCPUs (AMD EPYC 9R45).", "r²SCAN single point with band energies, 2 runs (60 atoms, 16 k-points): 3 s (bands at 21 k-points) and 3 s (bands at 87 k-points) on one H100 GPU.", "r²SCAN+SOC single point with band energies (60 atoms, 16 k-points, with a search for the band edges over many further k-points): 45 s on 16 vCPUs (Intel Xeon).", "Together these used 16 vCPU-minutes and 6 s of an H100."]}}